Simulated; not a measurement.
{"formula": "ZrCuZnSn", "space_group": "Pmmm", "property": "plasma frequency and Fermi velocity", "method": {"name": "r²SCAN", "program": "The DFT code and BoltzTraP2 26.3.1", "known_error": "In our tests on 28 metals, its plasma frequencies missed the measured ones by 13% in the median and were mostly too high, most of all in the magnets Fe and FeSn, at 1.7 and 2.6 times the measured."}, "notes": ["BoltzTraP2 interpolated the bands from 468 irreducible k-points. The sums over the Fermi surface are at 300 K, without spin–orbit coupling. The plasma frequency is Drude's, unscreened. All electrons are taken to have one mean free path λ, which isn't calculated. Correlations that make electrons heavier are left out."], "structure": {"cell": {"a": 4.098, "b": 4.124, "c": 4.15}, "sites": [["Zr", "1a", 0, 0, 0], ["Cu", "1g", 0, 0.5, 0.5], ["Zn", "1f", 0.5, 0.5, 0], ["Sn", "1d", 0.5, 0, 0.5]], "relaxed_in": "r²SCAN", "starting_structure": "a calculated one from the Alexandria database"}, "values": {"plasma_frequency_eV": 4.76, "rms_fermi_velocity_1e5_m_per_s": 6.73, "resistivity_times_mean_free_path_1e-16_ohm_m2": 15.6, "lowest_plasma_frequency_eV": 4.55, "highest_plasma_frequency_eV": 5.0, "resistivity_times_mean_free_path_along_best_axis_1e-16_ohm_m2": 13.8, "resistivity_times_mean_free_path_along_worst_axis_1e-16_ohm_m2": 17.7}, "ground_state": {"method": "r²SCAN", "program": "dft", "energy_above_hull_meV_per_atom": 62, "magnetic_order": "none"}, "notes_on_the_results": {"notes": ["The plasma frequency is 5.00 eV along a, 4.72 along c and 4.55 along b, with a root mean square of 4.76. On their own k-mesh, these sums have 0.34 states per eV and atom at the Fermi level.", "The resistivity times λ is 13.8 × 10⁻¹⁶ Ω m² along a, 15.8 along c and 17.7 along b, with a harmonic mean of 15.6."]}, "run_times": {"this_property": ["r²SCAN single point with band energies, 3 runs (4 atoms, 640 k-points): from 10 s (bands at 189 k-points) to 14 s (bands at 320 k-points) on 4 vCPUs (AMD EPYC), summing to 36 s.", "BoltzTraP2, band interpolation and Boltzmann transport, 2 runs (4 atoms, 3 bands): 6 s (189 irreducible k-points) and 7 s (468 irreducible k-points) on 4 vCPUs (AMD EPYC).", "Together these used 3.3 vCPU-minutes."]}}